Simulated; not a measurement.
{"formula": "CoPtBe2", "space_group": "Fm-3m", "property": "optical response and colour of a metal", "method": {"name": "r²SCAN", "program": "dft", "known_error": "In our tests on 21 metals, its reflectance near 633 nm missed the measured one by 4 percentage points in the median, but by 19 to 28 in copper, TiN and AuAl₂, and in an earlier test by 38 in VN."}, "notes": ["The spectrum is that of independent particles, without local fields or spin–orbit coupling. The free electrons' damping isn't calculated, but taken as 0.1 eV. The transitions between bands are smeared by 0.1 eV, and their lifetimes, which would smooth peaks and dips, are left out.", "A reflectance is a flat surface's at normal incidence, and the colour is that of its mirror reflection in daylight. They and ε are means over polarisations. The film is free-standing and has that mean ε, and the sunlight is AM1.5G. The sphere is far smaller than the wavelength, and a value for a range is a mean over photon energy. The dip is the lowest clear local minimum from 390 to 750 nm, and its place is only rough.", "These are the figures of the magnetic order that is given, and can change much with that order. The plasma energy and colour can be far off if the moments are false. Its magnetic order, with its orbitals, has less symmetry than the structure, and so adds to any difference between polarisations. Domains, or warmth, would average that part out.", "The lowest plasmon is taken as the first energy at which ε₁ rises through zero with an ε₂ under 2, or under 5 if that zero is sharp. The strongest peak of energy loss can lie far higher. Over 8 eV ε₁ often grazes zero, so the plasmon can be many eV wide, and another zero could have counted. Its energy hasn't been tested against measurement."], "caution": "The crystal's structure or ground state is in some doubt; see the notes after the results.", "values": {"unscreened_plasma_energy_of_free_electrons_eV": 5.8, "polarisation_of_plasmon_and_onset": "in the direction in which the crystal conducts best", "lowest_plasmon_eV": 22.93, "interband_onset_eV": null, "reflectance_percent": {"450 nm": 54, "550 nm": 60, "633 nm": 59, "650 nm": 58}, "permittivity_at_633_nm": {"ε1": -0.57, "ε2": 28}, "dip_in_reflectance": {"wavelength_nm": 440, "reflectance_percent": 49}, "interband_ε2": {"0.5 eV": 22, "0.75 eV": 32, "1 eV": 26, "1.25 eV": 23, "1.5 eV": 24, "2 eV": 28, "3 eV": 15, "5 eV": 5.8}, "plasmonic_quality_−ε1/ε2_at_633_nm": 0.02, "colour_CIELAB": {"L*": 82, "a*": -3, "b*": 4, "C*": 5}, "sunlight_absorbed_by_an_opaque_piece_percent": 38, "daylight_through_a_10_nm_film_percent": 17, "width_of_hyperbolic_range_eV": null, "absorption_of_a_small_sphere_in_water_um2_per_um3": {"400 to 700 nm": 15, "700 to 1350 nm": 5.4}, "mean_interband_ε2_from_800_to_2500_nm": 25}, "structure": {"cell": {"a": 5.438}, "sites": [["Co", "4a", 0, 0, 0], ["Pt", "4b", 0.5, 0.5, 0.5], ["Be", "8c", 0.25, 0.25, 0.25]], "relaxed_in": "r²SCAN", "starting_structure": "a calculated one from the Materials Project"}, "ground_state": {"method": "r²SCAN", "program": "dft", "energy_above_hull_meV_per_atom": 0, "magnetic_order": "antiferromagnetic"}, "notes_on_the_results": {"notes": ["The free electrons' plasma energy is 5.80 eV (6.3 at 35° from a, 6.3 at 45° from b and 4.8 at 55° from c). The plasmon is given for light polarised in the direction in which the crystal conducts best. That polarisation's ε₁ first rises through zero at 1.74 eV, but with an ε₂ of 23 that is too damped to count as a plasmon. The lowest zero that is sharp, or has little loss, is the plasmon at 22.93 eV.", "Up to 8 eV, the mean ε₂ of the transitions between bands has local peaks of 33 at 0.8 eV, 28 at 2.0 eV and 5.5 at 7.0 eV. For light polarised in the direction in which the crystal conducts best, the ε₂ of the transitions between bands is already over 1 at 0.3 eV, the lowest energy that is looked at, so no onset is given. A clear window, in which it stays under 1 just above the plasmon, is looked for only where the plasmon lies under 5 eV.", "At 633 nm, by axis, ε is −1.7 + 25i at 45° from a, −1.7 + 25i at 35° from b and 1.6 + 35i at 55° from b. Depending on the polarisation, the reflectance runs from 58 to 62%, a contrast of 3 points by the unrounded values.", "Between 0.5 and 5 eV, a small sphere of it in water absorbs with its most prominent peak at 2.77 eV, where its cross-section for each volume is 26 μm² per μm³ and ε is −2.4 + 11i for the polarisation that absorbs most. By 5 eV that cross-section has risen further, to 80. The sphere's plasmon needs ε₁ near −3.5 and a small ε₂.", "From 1.29 eV to 1.74 eV, ε₁ is negative for one polarisation and positive for another, and that is the widest of several such stretches. But to count as hyperbolic it has to be larger in size than ε₂ in both, and no such range is 0.05 eV wide. Within that stretch it comes nearest at 1.39 eV, where ε is −3.0 + 22i at 35° from c and 3.6 + 27i at 55° from b.", "The order of its spins splits polarisations that the structure makes alike, so its contrast between polarisations and any hyperbolic range may owe something to that order, and aren't given as values.", "The remaining notes are on the crystal's structure and ground state.", "Only some starts reach its moments, and DFT often gives such a metal moments that the real one lacks, so this one's may not be real."]}, "run_times": {"this_property": ["r²SCAN single point with independent-particle optics (8 atoms, 1,323 k-points, 88 bands, k·p interpolation between the k-points, spin-polarised): 49 s on 16 vCPUs (Intel Xeon)."]}}